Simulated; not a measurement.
{"formula": "Ba4Pd2Bi5", "space_group": "P2/m", "property": "optical response and colour of a metal", "method": {"name": "r²SCAN+rVV10", "program": "dft", "known_error": "In our tests on 21 metals, its reflectance near 633 nm missed the measured one by 4 percentage points in the median, but by 19 to 28 in copper, TiN and AuAl₂, and in an earlier test by 38 in VN."}, "notes": ["The spectrum is that of independent particles, without local fields or spin–orbit coupling. The free electrons' damping isn't calculated, but taken as 0.1 eV. The transitions between bands are smeared by 0.1 eV, and their lifetimes, which would smooth peaks and dips, are left out.", "A reflectance is a flat surface's at normal incidence, and the colour is that of its mirror reflection in daylight. They and ε are means over polarisations. The film is free-standing and has that mean ε, and the sunlight is AM1.5G. The sphere is far smaller than the wavelength, and a value for a range is a mean over photon energy.", "The lowest plasmon is taken as the first energy at which ε₁ rises through zero with an ε₂ under 2, or under 5 if that zero is sharp. The strongest peak of energy loss can lie far higher. Over 8 eV ε₁ often grazes zero, so the plasmon can be many eV wide, and another zero could have counted. Its energy hasn't been tested against measurement."], "values": {"unscreened_plasma_energy_of_free_electrons_eV": 2.76, "least_unscreened_plasma_energy_over_polarisations_eV": 1.86, "polarisation_of_plasmon_and_onset": "in the direction in which the crystal conducts best", "lowest_plasmon_eV": 10.04, "interband_onset_eV": null, "reflectance_percent": {"450 nm": 47, "550 nm": 44, "633 nm": 46, "650 nm": 46}, "permittivity_at_633_nm": {"ε1": 1.9, "ε2": 11}, "interband_ε2": {"0.5 eV": 45, "0.75 eV": 27, "1 eV": 23, "1.25 eV": 17, "1.5 eV": 14, "2 eV": 11, "3 eV": 10, "5 eV": 6.0}, "colour_CIELAB": {"L*": 73, "a*": 1, "b*": -2, "C*": 2}, "sunlight_absorbed_by_an_opaque_piece_percent": 52, "daylight_through_a_10_nm_film_percent": 38, "width_of_hyperbolic_range_eV": 0.0, "absorption_of_a_small_sphere_in_water_um2_per_um3": {"400 to 700 nm": 17, "700 to 1350 nm": 5.6}, "mean_interband_ε2_from_800_to_2500_nm": 23}, "structure": {"cell": {"a": 7.986, "b": 4.998, "c": 9.488, "beta": 91.08}, "sites": [["Ba", "2m", 0.2531, 0, 0.6049], ["Ba", "2m", 0.2794, 0, 0.1349], ["Pd", "2n", 0.4252, 0.5, 0.37], ["Bi", "1b", 0, 0.5, 0], ["Bi", "2n", 0.0839, 0.5, 0.3483], ["Bi", "2n", 0.3796, 0.5, 0.8667]], "relaxed_in": "r²SCAN+rVV10", "starting_structure": "a calculated one from the Alexandria database"}, "ground_state": {"method": "r²SCAN+rVV10", "program": "dft", "energy_above_hull_meV_per_atom": 87, "magnetic_order": "none"}, "notes_on_the_results": {"notes": ["The free electrons' plasma energy is 2.76 eV (3.4 at 22° from c, 2.8 at 23° from a and 1.9 along b). The plasmon is given for light polarised in the direction in which the crystal conducts best. With the transitions between bands, the lowest plasmon lies at 10.04 eV, where that polarisation's ε₁ rises through zero and ε₂, with the free electrons' part, is 0.90.", "For light polarised in the direction in which the crystal conducts best, the ε₂ of the transitions between bands is already over 1 at 0.3 eV, the lowest energy that is looked at, so no onset is given. A clear window, in which it stays under 1 just above the plasmon, is looked for only where the plasmon lies under 5 eV.", "At 633 nm, by axis, ε is −7.6 + 16i at 10° from c, 2.0 + 13i nearly perpendicular to the bc plane and 11 + 4.7i along b. Depending on the polarisation, the reflectance runs from 32 to 60%, a contrast of 29 points by the unrounded values.", "The absorption of a small sphere of it in water has no strong, clear peak between 0.5 and 5 eV, but rises to 73 μm² per μm³ by 5 eV. The sphere's plasmon needs ε₁ near −3.5 and a small ε₂.", "From 0.63 eV to 5.69 eV, ε₁ is negative for one polarisation and positive for another, and that is the widest of several such stretches. But to count as hyperbolic it has to be larger in size than ε₂ in both, and no such range is 0.05 eV wide. Within that stretch it comes nearest at 2.97 eV, where ε is −5.5 + 9.0i at 44° from a and 8.1 + 13i along b."]}, "run_times": {"this_property": ["r²SCAN+rVV10 single point with independent-particle optics (11 atoms, 168 k-points, 84-point k-mesh for the optics, 207 bands, k·p interpolation between the k-points): 81 s on 16 vCPUs (Intel Xeon)."]}}